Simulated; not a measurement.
{"formula": "Mg2CdZnS4", "space_group": "I-42m", "property": "self-trapping of a carrier as a small polaron", "of": {"carrier": "electron"}, "method": {"name": "r²SCAN supercell at one k-point, searched from several distortions in PBEsol, with the carrier's self-interaction avoided by taking its energy from an orbital of the distorted, neutral cell and its forces from a run with a twentieth of it, and corrected for the cell's size", "program": "VASP 6.6.1, with our DFT code for the permittivities, and pydefect 0.10.1 for the correction", "known_error": "In 34 cases in oxides and halides, of which only three were free holes, it agreed with measurement on whether a carrier traps itself."}, "notes": ["A starting distortion around a single atom was calculated for Cd, and for no other element.", "The remaining notes are on the crystal's structure and ground state.", "The gap in r²SCAN is typically 20 to 30% too narrow, by our tests."], "structure": {"cell": {"a": 5.669, "c": 11.184}, "sites": [["Mg", "4d", 0, 0.5, 0.25], ["Cd", "2a", 0, 0, 0], ["Zn", "2b", 0, 0, 0.5], ["S", "8i", 0.2348, 0.2348, 0.3748]], "relaxed_in": "r²SCAN", "starting_structure": "a calculated one from the Alexandria database"}, "values": {"trapping_energy_eV": 0.0}, "ground_state": {"method": "r²SCAN", "program": "our DFT code", "energy_above_hull_meV_per_atom": 22, "magnetic_order": "none"}, "notes_on_the_results": {"notes": ["The supercell has 48 atoms, and its images lie 10.6 Å apart. In that cell, at one mean-value k-point, away from Γ, VASP relaxed one starting distortion with PBEsol, in which it never bound the electron, and then that one with r²SCAN. In r²SCAN, at that k-point, the undistorted cell's lowest empty orbital is 56% on S, 26% on Cd and 13% on Zn, counting only what lies within spheres about the atoms, which would miss much of it if it is s-like.", "No self-trapped electron was found. Held on a single Cd (one with 4 S neighbours), it costs 0.82 eV more than a free electron at the conduction-band bottom, and is on the verge of spreading out. So the trapping energy is given as 0. A large polaron, wider than the cell, isn't ruled out."]}, "run_times": {"this_property": ["Our DFT code, r²SCAN single point (8 atoms, 75 k-points): 8 s on 4 vCPUs (AMD EPYC).", "Our DFT code, r²SCAN DFPT Γ-point phonons, permittivity and Born charges with their ground state (8 atoms, 75 k-points, further k-points of its own for the field's response): 15 s on 16 vCPUs (AMD EPYC).", "pydefect, finite-size charge corrections: 3 s on 4 vCPUs (Intel Xeon)."]}}